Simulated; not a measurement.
{"formula": "Fr2LiCeBr6", "space_group": "Fm-3m", "property": "electric field gradients and quadrupole couplings", "method": {"name": "r²SCAN+U (U = 1 eV on Ce)", "program": "dft", "known_error": "In our tests on 74 crystals, none a known magnet or with a U, 83 quadrupole couplings lay typically 10% from the measured ones, but small ones can be far off, and in four salts with nearly degenerate d orbitals Fe's Mössbauer splittings were mostly 1.6 to 3 times too large."}, "notes": ["The gradients are for atoms at rest. Vzz is the tensor's principal value of largest size. A coupling is the size of eQVzz/h, for the isotope's tabulated quadrupole moment Q (Stone, IAEA, INDC(NDS)-0833, 2021).", "Spin–orbit coupling is left out, which can move the gradients at and beside Ce. In our tests it moved some heavy elements' by next to nothing, and Bi's in Bi₂Se₃ by over half.", "The gradients are those of the magnetic state, whose order, uneven filling of the orbitals or slight distortion can give a site a gradient or an asymmetry that the structure's symmetry forbids. Where it makes a site's atoms differ, the largest is given. An NQR line leaves out the hyperfine field of that order, which would split it.", "The remaining notes are on the crystal's structure and ground state.", "Nearly all the compounds of Fr from which the hull is built are copies of like elements' compounds, so a missing competing phase is likelier than usual.", "In our tests on UO₂, CeO₂ and CeF₃, the gap in r²SCAN+U was about 1 to 3 eV too narrow (against the measured gaps in Chen and Kaltsoyannis, J. Phys. Chem. C 126, 11426, 2022; Lukens et al., Chemical Science, 2023; and Itoh et al., Journal of Luminescence, 2009).", "r²SCAN+U can choose the wrong magnetic order, or give one to a crystal that really has none."], "caution": "The crystal's structure or ground state is in some doubt; see the notes after the results.", "structure": {"cell": {"a": 11.332}, "sites": [["Fr", "8c", 0.25, 0.25, 0.25], ["Li", "4a", 0, 0, 0], ["Ce", "4b", 0.5, 0.5, 0.5], ["Br", "24e", 0.244, 0, 0]], "relaxed_in": "r²SCAN+U (U = 1 eV on Ce)", "starting_structure": "a guess, made by putting other elements into another crystal's structure, with its cell estimated from like compounds, by learned potentials and a fit to DFT's volumes"}, "values": {"sites": {"Fr": {"Vzz_1e21_V_per_m2": 0.0}, "Li": {"Vzz_1e21_V_per_m2": 0.0}, "Ce": {"Vzz_1e21_V_per_m2": 0.0}, "Br": {"Vzz_1e21_V_per_m2": 7.78, "asymmetry": 0.0, "Vzz_axis": "along ⟨100⟩ (along its bonds to Ce and Li)", "isotope": "79Br", "quadrupole_coupling_size_MHz": 58.1, "highest_NQR_line_MHz": 29.0}}}, "ground_state": {"method": "r²SCAN+U", "program": "dft", "energy_above_hull_meV_per_atom": 0, "magnetic_order": "ferromagnetic", "kind_of_order_is_decided_in_this_method": false}, "notes_on_the_results": {"notes": ["Among the atoms of Br, Vzz lies along 3 different directions.", "By Löwdin's projections, Br's p orbital along the axis of Vzz holds 1.79 electrons, and the two across it 1.90 each on average. These counts move charge from anions to cations, so they compare only between sites with like neighbours, and to about 0.03 electron. In our tests an imbalance of under 0.2 electron followed the gradient poorly.", "The remaining notes are on the crystal's structure and ground state.", "The magnetic order is undecided, since the lowest states are too close to rank with confidence. The spins lie 8.0 Å or more apart and hardly couple, so they would be paramagnetic at all but the lowest temperatures.", "The electrons with a U may settle in several states, and this is the lowest that a search found in this cell."]}, "run_times": {"this_property": ["r²SCAN+U single point with electric field gradients (10 atoms, 128 k-points, spin-polarised): 55 s on 4 vCPUs (Intel Xeon).", "r²SCAN+U single point (10 atoms, 128 k-points, spin-polarised): 41 s on 4 vCPUs (Intel Xeon).", "Together these used 6.4 vCPU-minutes."]}}